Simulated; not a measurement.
{"formula": "CeCoGe", "space_group": "P4/nmm", "property": "orbital make-up of the electronic states", "method": {"name": "r²SCAN, with Löwdin's projections of the states", "program": "our DFT code", "known_error": "In our tests on 61 crystals, our DFT code and VASP agreed within 0.05 eV on a centre and 1 point on a share nine times in ten, but another choice of orbitals often changes a share by 10 to 60% of itself, and typically moves a centre by 0.1 eV, or by 0.3 for an early metal's d and 0.7 for a metal's p."}, "notes": ["Our DFT code projects the states on free atoms' orbitals, made orthogonal by Löwdin's method, and our own script averages over energy, so counts and shares are approximate.", "A shell's centre is the mean energy of the middle 80% of its filled states, over all its element's atoms, and its marks are the means around their 10% and 90% points. Its count includes its share of the bonds, so a formally empty shell has one too.", "Energies are from the Fermi level, and states are counted down to −12 eV, or −17 for Ce 5d, Ge 4s and Ge 4p. A shell may have gaps between its marks, so its centre is a mean and needn't be a level. Weight in a distant band can pull a mark far out, and the centre too.", "Densities of states are of both spins, and are converged to about 5%, except beside narrow peaks and in dips. Those at the Fermi level are averaged over about 0.1 eV, so beside a steep edge they take in its tail.", "The rest of the states lies in shells that aren't named, such as most elements' outer s, or in no orbital, as between the atoms. Most metals' empty p shells aren't projected on, so their neighbours' counts and shares take in part of that weight.", "The d shell of Ce is wide enough to take in part of the neighbours' states, so its weight in the filled states and at the Fermi level can be too high.", "These states are calculated without spin–orbit coupling, which would split Ce 4f.", "The remaining notes are on the crystal's structure and ground state.", "r²SCAN leaves the 4f electron of trivalent Ce at the Fermi level, which can make an insulator a metal. A partly filled 4f shell has several states in r²SCAN, and a calculation can end in one that is up to 0.1 eV per atom above the lowest. r²SCAN puts the magnetic metals Cr, Fe and Co too low in energy beside many of their compounds, so one that has been made can seem unstable, most of all where that element is among its competing phases.", "r²SCAN can give a metal moments that are too large, or that the real one lacks, and can choose the wrong order."], "caution": "The crystal's structure or ground state is in some doubt; see the notes after the results.", "structure": {"origin_choice": 2, "cell": {"a": 4.211, "c": 6.628}, "sites": [["Ce", "2c", 0.25, 0.25, 0.3051], ["Co", "2a", 0.75, 0.25, 0], ["Ge", "2c", 0.25, 0.25, 0.8113]], "relaxed_in": "r²SCAN", "starting_structure": "a measured one from the Crystallography Open Database"}, "values": {"filled_shells": {"Ce 5d": {"electrons_per_atom": 2.5, "centre_eV": -2.11, "lower_mark_eV": -6.7, "upper_mark_eV": -0.3}, "Ce 4f": {"electrons_per_atom": 1.1, "centre_eV": -0.47, "lower_mark_eV": -2.0, "upper_mark_eV": -0.1}, "Co 3d": {"electrons_per_atom": 7.8, "centre_eV": -1.9, "lower_mark_eV": -3.5, "upper_mark_eV": -0.6}, "Ge 4s": {"electrons_per_atom": 1.3, "centre_eV": -8.81, "lower_mark_eV": -9.5, "upper_mark_eV": -6.1}, "Ge 4p": {"electrons_per_atom": 3.0, "centre_eV": -2.71, "lower_mark_eV": -4.4, "upper_mark_eV": -0.6}}, "states_at_the_fermi_level_per_eV_per_atom": 1.23, "mean_states_per_eV_per_atom_in_ranges_from_the_fermi_level": {"−1.5 to 0 eV": 1.34, "−0.3 to 0 eV": 1.32, "0 to 0.3 eV": 0.99, "0 to 1.5 eV": 2.84}, "shares_at_the_fermi_level_percent": {"Ce 4f": 48, "Co 3d": 21, "Ce 5d": 16, "Ge 4p": 11, "the rest": 4}, "states_at_the_fermi_level_per_eV_per_atom_of_its_element": {"Ce 5d": 0.6, "Ce 4f": 1.75, "Co 3d": 0.76, "Ge 4s": 0.008, "Ge 4p": 0.41}}, "ground_state": {"method": "r²SCAN", "program": "our DFT code", "energy_above_hull_meV_per_atom": 9, "magnetic_order": "ferrimagnetic"}, "notes_on_the_results": {"notes": ["Within 1.5 eV of the Fermi level the density of states, per eV and atom and averaged over about 0.1 eV, is highest (6.22) at +1.25 eV. Within 1.5 eV of the Fermi level it is lowest (0.84) at +0.25 eV.", "The remaining notes are on the crystal's structure and ground state.", "Learned potentials relaxed some other structures of this formula and put them higher, and DFT didn't calculate them, so one may still be lower."]}, "run_times": {"this_property": ["Our DFT code, r²SCAN single point with density of states (6 atoms, 486 k-points, 2,560-point k-mesh for the density of states, spin-polarised): 38 s on 16 vCPUs (AMD EPYC)."]}}